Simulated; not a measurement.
{"formula": "SrAgRu2O8", "space_group": "C2/m", "property": "Bader charges", "method": {"name": "r²SCAN, with Bader's analysis of the density", "program": "our DFT code", "known_error": "In our tests on over 100 crystals, our DFT code's and VASP's mean charges of an element differed by 0.01 e in the median, and by about 0.3 e at most, in perchlorates, where our DFT code's match a calculation with all the electrons."}, "notes": ["Sites are numbered by element in the order of the structure's list, and are given only where an element's atoms differ by 0.05 e or more.", "A Bader charge is not an oxidation state: in a salt it's usually smaller, and in an alloy it also counts how the atoms share the space.", "Our own script averages the atoms' charges, and gives any maximum of the density on a bond between two like atoms of a non-metal or metalloid to those atoms.", "Electrons between the atoms, as in an electride, count as an atom's unless the density has a maximum there.", "The remaining notes are on the crystal's structure and ground state.", "Without a U, r²SCAN can turn an insulating oxide or halide with moments into a metal.", "r²SCAN can give a metal moments that are too large, or that the real one lacks, and can choose the wrong order."], "caution": "The crystal's structure or ground state is in some doubt; see the notes after the results.", "values": {"mean_charges_e": {"Ag": 0.95, "Sr": 1.71, "Ru": 2.16, "O": -0.87}, "charges_of_unlike_sites_e": {"O1": -0.78, "O2": -0.9, "O3": -0.91}, "mean_basin_volumes_Å3": {"Ag": 16.5, "Sr": 17.9, "Ru": 12.6, "O": 16.9}}, "structure": {"cell": {"a": 8.537, "b": 6.08, "c": 7.619, "beta": 93.55}, "sites": [["Ag", "2a", 0, 0, 0], ["Sr", "2c", 0, 0, 0.5], ["Ru", "4i", 0.3823, 0, 0.2357], ["O", "4i", 0.2587, 0, 0.0457], ["O", "4i", 0.2841, 0, 0.4315], ["O", "8j", 0.0068, 0.2552, 0.7625]], "relaxed_in": "r²SCAN", "starting_structure": "a calculated one from the Alexandria database"}, "ground_state": {"method": "r²SCAN", "program": "our DFT code", "energy_above_hull_meV_per_atom": 103, "magnetic_order": "ferromagnetic"}, "notes_on_the_results": {"notes": ["The remaining notes are on the crystal's structure and ground state.", "The ground state leaves out spin–orbit coupling, which is strong on Ru, and can change or remove the moments, and with them the order and any gap."]}, "run_times": {"this_property": ["Our DFT code, r²SCAN single point with Bader charges (12 atoms, 512 k-points, spin-polarised): 54 s on 16 vCPUs (AMD EPYC)."]}}